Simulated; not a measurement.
{"formula": "MnTe", "space_group": "P6_3/mmc", "property": "band gap", "method": {"name": "HSE06, without phonons or spin–orbit coupling, but for the values that name the coupling", "program": "dft", "known_error": "In our tests on eight chalcogenides of divalent manganese, HSE06 missed the measured gap by 0.3 eV on average, and was about 1 eV too narrow in the one oxide."}, "notes": ["That is with the moments along c, and is only an estimate, since a magnet's band edges may be other states in the two methods.", "The remaining notes are on the crystal's structure and ground state.", "A real form can lie above another if it is made at high pressure or temperature. DFT can also misrank two forms, as r²SCAN puts rutile above anatase, and hcp Co above bcc.", "r²SCAN+rVV10 can choose the wrong magnetic order, or give one to a crystal that really has none."], "values": {"band_gap_eV": 1.32, "gap_type": "indirect", "valence_top_at": "A", "conduction_bottom_at": "K", "least_direct_gap_eV": 2.15, "least_direct_gap_at": "A", "band_gap_with_spin_orbit_eV": 1.06}, "measured": ["The measured band gap is about 1.3 eV, an indirect gap, at liquid-helium temperature, on a bulk sample, taken here to be of the form with space group P6_3/mmc (quoted by Dzian et al., arXiv:2502.18933, 2025).", "Another published value of the band gap is 1.46 ± 0.1 eV, an indirect gap, at 300 K, by optical absorption, on films, taken here to be of the form with space group P6_3/mmc (Kriegner et al., Nature Communications, 2016).", "A measured gap includes the effects of vibrations and of spin–orbit coupling, which usually narrow it, and an optical one is lower again by the exciton's binding. Where the gap is indirect, a value that isn't said to be direct or indirect may be the lowest direct gap.", "Measured: band gap 1.27 eV (NiAs type).", "Measured: band gap 1.3 eV (approximate).", "Measured: band gap 1.3 eV (NiAs type).", "Measured: smallest direct gap 1.3 eV (NiAs type, approximate)."], "structure": {"cell": {"a": 4.109, "c": 6.577}, "sites": [["Mn", "2a", 0, 0, 0], ["Te", "2c", "1/3", "2/3", 0.25]], "relaxed_in": "r²SCAN+rVV10", "starting_structure": "a measured one from the Crystallography Open Database"}, "ground_state": {"method": "r²SCAN+rVV10", "program": "dft", "energy_above_hull_meV_per_atom": 12, "band_gap_eV": 0.74, "band_gap_with_spin_orbit_eV": 0.49, "magnetic_order": "antiferromagnetic"}, "notes_on_the_results": {"notes": ["The gap with spin–orbit coupling is HSE06's, less the 0.26 eV that the coupling takes from the gap in r²SCAN+rVV10 on this structure.", "The remaining notes are on the crystal's structure and ground state.", "The crystal lies 12 meV per atom above another structure of this formula, one from our own calculations in space group P4/nmm."]}, "run_times": {"this_property": ["HSE06 single point with band energies (4 atoms, 100 k-points, bands at 5 k-points, spin-polarised): 28 s on 16 vCPUs (AMD EPYC)."]}}